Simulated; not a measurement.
{"formula": "C8H18Cl4N2O4Pt", "space_group": "P2_1/c", "property": "relaxed structure and formation energy", "method": {"name": "r²SCAN+rVV10", "program": "dft", "known_error": "On molecular and organic crystals with hydrogen in our tests, none with a Hubbard U, it put 14 formation energies 0.1 eV per atom below their measured enthalpies, and made volumes 5% too small, on average. Its competing phases and elements may have used any of our builds. Put on one zero, their energies agreed within 0.13 meV per atom in nine of ten, but about one magnetic run in fifty ended in another state."}, "notes": ["The values with spin–orbit coupling rest on a further run, with no atom moved. All the others leave it out.", "The hull is built from a list of measured and predicted phases of these elements, in the same method. Most of those were relaxed by a learned potential and then loosely by DFT, which in a few left the potential's cell as it was.", "In our tests the cohesive energies of 22 transition metals missed by 0.4 eV per atom on average, and a compound carries its elements' errors in proportion.", "The formation energy leaves out zero-point energy, which matters with so much hydrogen, and in our tests those of compounds rich in N–H bonds lay 0.06 to 0.19 eV per atom below their measured enthalpies.", "The cohesive energy is relative to free atoms, and not to free molecules.", "An organic compound can lie far above the hull and still keep, since its bonds change only over high barriers.", "The groups are judged by their atoms' distances, and leave out bonds to metals.", "A label such as H1 counts that element's sites, in the structure's order.", "The formation energy is relative to N₂ molecules, H₂ molecules, fcc Pt, graphite, O₂ molecules and Cl₂ molecules.", "Our list of phases has no other structure of this formula, so none was compared.", "In a crystal of molecules, the gap in r²SCAN+rVV10 was typically 35 to 45% narrower than by G₀W₀ in our tests.", "With spin–orbit coupling a gap in r²SCAN+rVV10 is usually too narrow, so it needn't be nearer the real one than the gap without."], "structure": {"cell": {"a": 8.061, "b": 10.069, "c": 10.67, "beta": 125.08}, "sites": [["N", "4e", 0.2317, 0.0812, 0.5285], ["H", "4e", 0.0226, 0.0165, 0.6534], ["H", "4e", 0.1351, 0.6142, 1.0118], ["H", "4e", 0.1773, 0.1772, 0.5095], ["H", "4e", 0.1372, 0.697, 0.3035], ["H", "4e", 0.291, 0.0703, 0.4657], ["H", "4e", 0.3372, 0.0501, 0.759], ["H", "4e", 0.3419, 0.6655, 0.6226], ["H", "4e", 0.4637, 0.2285, 0.2423], ["H", "4e", 0.4789, 0.528, 0.1998], ["Pt", "2a", 0, 0, 0], ["C", "4e", 0.0644, 0.5172, 0.9713], ["C", "4e", 0.3475, 0.698, 0.8207], ["C", "4e", 0.4018, 0.063, 0.6941], ["C", "4e", 0.4557, 0.6798, 0.7453], ["O", "4e", 0.2132, 0.7042, 0.2568], ["O", "4e", 0.3797, 0.6326, 0.9287], ["Cl", "4e", 0.1066, 0.1619, 0.1836], ["Cl", "4e", 0.2214, 0.0867, 0.9491]], "relaxed_in": "r²SCAN+rVV10", "before_relaxation": {"source": "a measured one from the Crystallography Open Database", "space_group": "P2_1/c", "cell": {"a": 8.181, "b": 10.303, "c": 10.74, "beta": 124.67}, "sites": [["N", "4e", 0.2241, 0.0878, 0.5294], ["H", "4e", 0.0244, 0.0104, 0.6407], ["H", "4e", 0.118, 0.5996, 0.9994], ["H", "4e", 0.1712, 0.1666, 0.5211], ["H", "4e", 0.2428, 0.6557, 0.3299], ["H", "4e", 0.2703, 0.0876, 0.4708], ["H", "4e", 0.3446, 0.0552, 0.7523], ["H", "4e", 0.3656, 0.668, 0.6431], ["H", "4e", 0.4613, 0.2411, 0.2384], ["H", "4e", 0.4661, 0.5103, 0.1973], ["Pt", "2a", 0, 0, 0], ["C", "4e", 0.06, 0.5136, 0.969], ["C", "4e", 0.3618, 0.7006, 0.8289], ["C", "4e", 0.3947, 0.0677, 0.6902], ["C", "4e", 0.4652, 0.6808, 0.7503], ["O", "4e", 0.2264, 0.7062, 0.2647], ["O", "4e", 0.3913, 0.6359, 0.9353], ["Cl", "4e", 0.0962, 0.162, 0.1767], ["Cl", "4e", 0.2165, 0.0845, 0.9483]]}}, "values": {"formation_energy_eV_per_atom": -0.534, "energy_above_hull_meV_per_atom": 134, "cohesive_energy_eV_per_atom": 4.21, "band_gap_eV": 2.47, "gap_is_direct": false, "least_direct_gap_eV": 2.54, "density_g_per_cm3": 2.55, "volume_Å3_per_atom": 9.58, "magnetic_order": "none", "formation_energy_with_spin_orbit_eV_per_atom": -0.532, "band_gap_with_spin_orbit_eV": 2.29, "least_direct_gap_with_spin_orbit_eV": 2.33, "covalent_groups_of_non_metals_per_formula_unit": {"C8H18N2O4": 1}, "dimensions_of_bonding": 0, "is_polar": false, "nearest_neighbours_Å": {"H–O": 0.99, "N–H": 1.03, "H–C": 1.09, "C–O": 1.22, "H–Cl": 2.08, "Pt–Cl": 2.3}, "neighbours": {"N": "2 H at 1.03 Å (106° apart) and 2 C at 1.49 and 1.50 Å (C–N–C 114°)", "H1, H2, H6, H7, H8 and H9": "1 C at 1.09 Å", "H3": "1 N at 1.03 Å, facing 1 Cl at 2.54 Å (N–H···Cl 145°)", "H4": "1 O at 0.99 Å, facing 1 Cl at 2.08 Å (O–H···Cl 158°)", "H5": "1 N at 1.03 Å, facing 1 O at 2.27 Å (N–H···O 121°)", "Pt": "4 Cl (2 at 2.30 and 2 at 2.31 Å) [PtCl₄ square]", "C1 and C3": "2 H at 1.09 Å (108 to 109° apart), 1 N at 1.49 to 1.50 Å and 1 C at 1.51 to 1.52 Å (N–C–C 110 to 111°)", "C2": "2 O at 1.22 and 1.33 Å (124° apart) and 1 C at 1.50 Å", "C4": "2 H at 1.09 Å (107° apart) and 2 C at 1.50 and 1.51 Å (C–C–C 114°)", "O1": "1 H at 0.99 Å and 1 C at 1.33 Å", "O2": "1 C at 1.22 Å", "Cl1": "1 H at 2.08 Å (bonded to another atom) and 1 Pt at 2.30 Å", "Cl2": "1 Pt at 2.31 Å"}, "lowest_mixture_of_other_formulas": [{"formula": "NH4Cl", "space_group": "P-43m", "share_of_atoms": 0.324, "formation_energy_eV_per_atom": -0.706, "structure_is_from": "the Materials Project"}, {"formula": "(H3O)Cl·2H2O", "space_group": "Cc", "share_of_atoms": 0.297, "formation_energy_eV_per_atom": -1.036, "structure_is_from": "the Materials Project"}, {"formula": "C", "share_of_atoms": 0.216}, {"formula": "(H3O)Cl", "space_group": "R3m", "share_of_atoms": 0.135, "formation_energy_eV_per_atom": -0.969, "structure_is_from": "the Materials Project"}, {"formula": "Pt", "share_of_atoms": 0.027}], "energy_above_that_mixture_meV_per_atom": 134}, "measured": ["Measured at an unlisted temperature: a = 8.181 Å, b = 10.303 Å, c = 10.740 Å and β = 124.67° (Kaluderovic et al., Zeitschrift für Kristallographie - New Crystal Structures 221, 345, 2006; COD 8102007). The relaxed volume is 4.8% smaller. In the measured cell, the relaxed fractional coordinates put every atom but H within 0.11 Å of its measured place, and every H within 0.86 Å. A measured place of H is often rough, above all where it was found with X-rays, which hardly see H and put it too near the atom that it is bonded to."], "notes_on_the_results": {"notes": ["DFT reaches this structure both by itself and after a learned potential has taken the relaxation's first steps. No distortion of lower symmetry was looked for, except any that an order of spins or orbitals brings, so the crystal may be unstable against one.", "The strongest bonds, judged by their lengths, form separate C₈H₁₈O₄N₂ and PtCl₄ groups, and the shortest contact between those is H–Cl at 2.08 Å. Between atoms other than H it is N–O at 2.94 Å.", "No moments survive from a start with parallel spins.", "The band gap is indirect, from the zone-boundary point k = (0.5, 0.5, 0) to Γ. The least direct gap lies at the zone-boundary point k = (0.5, 0, 0). Here k is in the reciprocal axes of the conventional cell."]}, "run_times": {"relaxation_and_ground_state": ["The learned potential PET-MAD, first guess at the structure, which DFT may not use (74 atoms): 37 s on 4 vCPUs (AMD EPYC).", "r²SCAN+rVV10 single point, 3 runs (74 atoms): from 14 s to 20 s (both of those: 16 k-points, spin-polarised) on 16 vCPUs, summing to 53 s.", "r²SCAN+rVV10 relaxation, 4 runs (74 atoms): from 17 s (12 k-points, 8 steps) to 34 s (16 k-points, 13 steps) on 16 vCPUs, summing to 1.7 min.", "r²SCAN+rVV10 single point with band energies, 2 runs (74 atoms, 16 k-points): 18 s (bands at 51 k-points) and 32 s (bands at 33 k-points) on 16 vCPUs.", "r²SCAN+rVV10+SOC single point with band energies, 2 runs (74 atoms, 8 k-points): 23 s (bands at 12 k-points) and 23 s (with a search for the band edges over many further k-points) on 16 vCPUs (AMD EPYC).", "Together these used 69 vCPU-minutes."]}}